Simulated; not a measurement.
{"formula": "Sr6ON2F3", "space_group": "C2/m", "property": "relaxed structure and formation energy", "method": {"name": "r²SCAN", "program": "dft", "known_error": "On oxides and halides in our tests, it missed measured formation enthalpies by 0.07 eV per atom and volumes by 1% on average. Its competing phases and elements may have used any of our builds. Put on one zero, their energies agreed within 0.13 meV per atom in nine of ten, but about one magnetic run in fifty ended in another state."}, "notes": ["DFT took every step of the relaxation. No distortion of lower symmetry was looked for, except any that an order of spins or orbitals brings, so the crystal may be unstable against one.", "A label such as Sr1 counts that element's sites, in the structure's order.", "Our list of phases has no other structure of this formula, so none was compared.", "Its gap is called direct or indirect in the zone of the magnetic cell, which is twice as large as the crystal's primitive cell and folds its bands.", "r²SCAN can choose the wrong magnetic order, or give one to a crystal that really has none."], "caution": "Some of these results are doubtful; see the notes after them.", "values": {"formation_energy_eV_per_atom": -2.343, "energy_above_hull_meV_per_atom": 75, "cohesive_energy_eV_per_atom": 4.5, "band_gap_eV": 0.82, "gap_is_direct": false, "least_direct_gap_eV": 1.05, "density_g_per_cm3": 4.47, "volume_Å3_per_atom": 19.39, "magnetic_order": "antiferromagnetic", "kind_of_order_is_decided_in_this_method": true, "net_moment_μB_per_formula_unit": 0.0, "dimensions_of_bonding": 3, "is_polar": false, "nearest_neighbours_Å": {"Sr–F": 2.49, "Sr–O": 2.55, "Sr–N": 2.57}, "neighbours": {"Sr1": "1 F at 2.55 Å, 1 O at 2.55 Å and 2 N at 2.57 Å [SrFON₂, with angles of 93, 95, 97 and 167°]", "Sr2": "3 F (1 at 2.49, 1 at 2.61 and 1 at 2.92 Å), 2 N at 2.58 and 2.62 Å and 1 O at 2.62 Å [SrF₃N₂O octahedron, uneven bonds, angles 70 to 107°]", "O": "6 Sr (2 at 2.55 and 4 at 2.62 Å)", "N": "6 Sr (2 at 2.57, 2 at 2.58 and 2 at 2.62 Å)", "F1": "6 Sr (2 at 2.55 and 4 at 2.92 Å, the nearest two 180° apart)", "F2": "4 Sr (2 at 2.49 and 2 at 2.61 Å)"}, "shortest_distances_of_other_pairs_Å": {"Sr–Sr": 3.4}, "lowest_mixture_of_other_formulas": [{"formula": "Sr2NF", "space_group": "R-3m", "share_of_atoms": 0.333, "formation_energy_eV_per_atom": -2.072, "structure_is_by_analogy": true}, {"formula": "SrF2", "space_group": "Fm-3m", "share_of_atoms": 0.25, "formation_energy_eV_per_atom": -4.24, "structure_is_from": "the Materials Project"}, {"formula": "Sr2N", "space_group": "R-3m", "share_of_atoms": 0.25, "formation_energy_eV_per_atom": -0.683, "structure_is_from": "the Materials Project"}, {"formula": "SrO", "space_group": "Fm-3m", "share_of_atoms": 0.167, "formation_energy_eV_per_atom": -2.976, "structure_is_from": "the Materials Project"}], "energy_above_that_mixture_meV_per_atom": 75}, "structure": {"cell": {"a": 6.389, "b": 11.588, "c": 6.483, "beta": 104.13}, "sites": [["Sr", "4i", 0.2858, 0, 0.7849], ["Sr", "8j", 0.2197, 0.1667, 0.2279], ["O", "2a", 0, 0, 0], ["N", "4g", 0, 0.3338, 0], ["F", "2d", 0, 0.5, 0.5], ["F", "4h", 0, 0.2299, 0.5]], "relaxed_in": "r²SCAN", "before_relaxation": {"source": "a calculated one from the Alexandria database", "space_group": "C2/m", "cell": {"a": 6.456, "b": 11.671, "c": 6.562, "beta": 104.4}, "sites": [["Sr", "4i", 0.2849, 0, 0.7856], ["Sr", "8j", 0.2222, 0.1676, 0.2263], ["O", "2a", 0, 0, 0], ["N", "4g", 0, 0.3342, 0], ["F", "2d", 0, 0.5, 0.5], ["F", "4h", 0, 0.226, 0.5]]}}, "notes_on_the_results": {"notes": ["The hull is built from a list of measured and predicted phases of these elements, in the same method. Most of those were relaxed by a learned potential and then loosely by DFT, which in a few left the potential's cell as it was. Unlike the crystal, the competing phases and elements weren't searched for opposed orders of spins that no one atom holds, which could lower some of them.", "Through its 1 O, 2 N and 1 F, Sr1 shares edges with 5 Sr, and corners with 10 Sr (Sr–O/N/F–Sr 93 to 180°). Through its 1 O, 2 N and 3 F, Sr2 shares edges with 9 Sr, and corners with 8 Sr (Sr–O/N/F–Sr 93 to 180°).", "Started from a learned potential's guess instead, DFT relaxes the crystal into another form, which isn't clearly lower.", "The formation energy is relative to fcc Sr (ferromagnetic in r²SCAN, unlike the real metal; the moments lower that metal by about 8 meV per Sr atom), O₂ molecules, N₂ molecules and F₂ molecules.", "Each spin is spread over several atoms or lies between them. The spin density's absolute value adds up to 0.92 μB per formula unit, and the moments within atomic spheres, without their signs, to 0.15. The state that counts as parallel spins has a net moment of 1.00 μB per formula unit."]}, "run_times": {"relaxation_and_ground_state": ["The learned potential PET-MAD, first guess at the structure, which DFT may not use (12 atoms): 20 s on 4 vCPUs (AMD EPYC).", "r²SCAN single point, 4 runs (12 atoms): from 12 s (36 k-points, spin-polarised) to 14 s (160 k-points, light settings) on 4 vCPUs (AMD EPYC), summing to 52 s.", "r²SCAN single point, 11 runs: from 9 s to 44 s (both of those: 12 atoms, 160 k-points, spin-polarised, light settings) on 16 vCPUs, summing to 3.4 min.", "r²SCAN relaxation, 4 runs (12 atoms): from 12 s (192 k-points, 5 steps) to 27 s (192 k-points, spin-polarised, 6 steps) on 16 vCPUs (AMD EPYC), summing to 72 s.", "r²SCAN single point, 18 runs (spin-polarised): from 20 s (12 atoms, 96 k-points, light settings) to 5.9 min (24 atoms, 256 k-points) on 4 vCPUs (Intel Xeon), summing to 25 min.", "r²SCAN single point, 3 runs (24 atoms, 240 k-points, spin-polarised): 2.2 to 34 min each on 16 vCPUs (Intel Xeon), summing to 39 min.", "r²SCAN single point with band energies, 2 runs (24 atoms, 240 k-points, spin-polarised): 68 s (bands at 67 k-points) and 2.5 min (bands at 156 k-points) on 16 vCPUs (Intel Xeon).", "Together these used 14 vCPU-hours."]}}